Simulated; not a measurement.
{"formula": "LiNbO2", "space_group": "R3m", "property": "relaxed structure and formation energy", "method": {"name": "r²SCAN", "program": "dft", "known_error": "On oxides and halides in our tests, it missed measured formation enthalpies by 0.07 eV per atom and volumes by 1% on average. Its competing phases and elements may have used any of our builds. Put on one zero, their energies agreed within 0.13 meV per atom in nine of ten, but about one magnetic run in fifty ended in another state."}, "notes": ["A learned potential took the relaxation's first steps, and DFT finished it. No distortion of lower symmetry was looked for, except any that an order of spins or orbitals brings, so the crystal may be unstable against one.", "The hull is built from a list of measured and predicted phases of these elements, in the same method. Most of those were relaxed by a learned potential and then loosely by DFT, which in a few left the potential's cell as it was.", "In our tests the cohesive energies of 22 transition metals missed by 0.4 eV per atom on average, and a compound carries its elements' errors in proportion.", "A label such as O1 counts that element's sites, in the structure's order.", "The formation energy is relative to bcc Li, bcc Nb and O₂ molecules.", "The gap in r²SCAN is typically 20 to 30% too narrow, by our tests."], "values": {"formation_energy_eV_per_atom": -2.581, "energy_above_hull_meV_per_atom": 26, "cohesive_energy_eV_per_atom": 6.0, "band_gap_eV": 1.88, "gap_is_direct": true, "least_direct_gap_eV": 1.88, "density_g_per_cm3": 5.69, "volume_Å3_per_atom": 9.63, "magnetic_order": "none", "dimensions_of_bonding": 3, "is_polar": true, "nearest_neighbours_Å": {"Li–O": 2.08, "Nb–O": 2.13}, "neighbours": {"Li": "6 O (3 at 2.08 and 3 at 2.18 Å) [LiO₆ octahedron, angles 83 to 94°]", "Nb": "6 O (3 at 2.13 and 3 at 2.14 Å), 1 Li at 2.73 Å and 6 Nb at 2.90 Å [NbO₆ trigonal prism]", "O1": "3 Nb at 2.13 Å and 3 Li at 2.18 Å", "O2": "3 Li at 2.08 Å and 3 Nb at 2.14 Å"}, "shortest_distances_of_other_pairs_Å": {"Li–Li": 2.9}, "lowest_mixture_of_other_formulas": [{"formula": "Li3NbO4", "space_group": "I-43m", "share_of_atoms": 0.667, "formation_energy_eV_per_atom": -2.628, "structure_is_from": "the Materials Project"}, {"formula": "NbO", "space_group": "Pm-3m", "share_of_atoms": 0.333, "formation_energy_eV_per_atom": -2.218, "structure_is_from": "the Materials Project"}], "energy_above_that_mixture_meV_per_atom": -90}, "measured": ["Measured on LiNbO2 (P63/mmc): volume 9.66 Å³/atom (diffraction)."], "structure": {"cell": {"a": 2.896, "c": 15.904}, "sites": [["Li", "3a", 0, 0, 0], ["Nb", "3a", 0, 0, 0.1717], ["O", "3a", 0, 0, 0.4216], ["O", "3a", 0, 0, 0.5889]], "relaxed_in": "r²SCAN", "before_relaxation": {"source": "a calculated one from the Alexandria database", "space_group": "R3m", "cell": {"a": 2.93, "c": 16.132}, "sites": [["Li", "3a", 0, 0, 0], ["Nb", "3a", 0, 0, 0.1714], ["O", "3a", 0, 0, 0.4214], ["O", "3a", 0, 0, 0.5886]]}}, "notes_on_the_results": {"notes": ["Through its 6 O, Li shares a face with 1 Nb, edges with 6 Li and 3 Nb, and corners with 9 Nb. Through its 6 O, Nb shares a face with 1 Li, edges with 3 Li and 6 Nb, and corners with 9 Li.", "The crystal lies 26 meV per atom above another structure of this formula, a measured one (COD 1008671) in space group P6_3/mmc. That structure has a formation energy of −2.607 eV per atom and 9.5 Å³ per atom, and is listed with 8 atoms in its primitive cell. On its own mesh of k-points, that structure's gap is 1.9 eV in r²SCAN.", "No moments survive from a start with parallel spins.", "The band gap is direct, at the zone-boundary point k = (0, 0, 1.5). Here k is in the reciprocal axes of the conventional cell."]}, "run_times": {"relaxation_and_ground_state": ["The learned potential PET-MAD, first guess at the structure, which DFT may not use (4 atoms): 18 s on 4 vCPUs (AMD EPYC).", "r²SCAN single point, 2 runs (4 atoms): 5 s (256 k-points, spin-polarised) and 6 s (1,323 k-points) on 4 vCPUs (AMD EPYC).", "r²SCAN relaxation (4 atoms, 256 k-points, 6 steps): 6 s on 4 vCPUs (AMD EPYC).", "r²SCAN single point with band energies, 3 runs (4 atoms, 256 k-points): from 4 s (bands at 21 k-points) to 6 s (bands at 7 k-points) on 4 vCPUs (AMD EPYC), summing to 16 s.", "Together these used 3.4 vCPU-minutes."]}}